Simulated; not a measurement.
{"formula": "Sc4PdAg2Ga", "space_group": "R-3m", "property": "Bader charges", "method": {"name": "r²SCAN, with Bader's analysis of the density", "program": "our DFT code", "known_error": "In our tests on over 100 crystals, our DFT code's and VASP's mean charges of an element differed by 0.01 e in the median, and by about 0.3 e at most, in perchlorates, where our DFT code's match a calculation with all the electrons."}, "notes": ["A Bader charge is not an oxidation state: in a salt it's usually smaller, and in an alloy it also counts how the atoms share the space.", "Our own script averages the atoms' charges, and gives any maximum of the density on a bond between two like atoms of a non-metal or metalloid to those atoms.", "Electrons between the atoms, as in an electride, count as an atom's unless the density has a maximum there."], "structure": {"cell": {"a": 4.763, "c": 23.342}, "sites": [["Sc", "6c", 0, 0, 0.1231], ["Sc", "6c", 0, 0, 0.3733], ["Pd", "3a", 0, 0, 0], ["Ag", "6c", 0, 0, 0.2479], ["Ga", "3b", 0, 0, 0.5]], "relaxed_in": "r²SCAN", "starting_structure": "a calculated one from the Alexandria database"}, "values": {"mean_charges_e": {"Sc": 1.54, "Pd": -1.86, "Ag": -1.42, "Ga": -1.45}, "mean_basin_volumes_Å3": {"Sc": 11.8, "Pd": 27.8, "Ag": 26.0, "Ga": 26.1}}, "ground_state": {"method": "r²SCAN", "program": "our DFT code", "energy_above_hull_meV_per_atom": 14, "magnetic_order": "none"}, "run_times": {"this_property": ["Our DFT code, r²SCAN single point with Bader charges (8 atoms, 784 k-points): 24 s on 4 vCPUs (AMD EPYC)."]}}